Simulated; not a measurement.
{"reaction": "Sn(hfac)2 + H2O → Sn(OH)(hfac) + Hhfac", "what": "Exchange of hfac in bis(hexafluoroacetylacetonato)tin with H2O, in the gas", "ligands": {"hfac": "hexafluoroacetylacetonato", "OH": "hydroxo"}, "about": "Each species is calculated as one uncharged molecule in vacuum, in its lowest form found, whatever its form in a real solid, liquid or vapour. Molecules are chosen to fill series, and some have never been made.", "series": ["Exchange of hfac in M(hfac)2 with H2O, in the gas", "Exchange of X in SnX2 with H2O, in the gas"], "method": {"program": "The DFT code, in Gaussian basis sets, with all electrons and scalar relativity (X2C).", "structures": "Shapes, conformers and spins were searched with the learned potential OrbMol-v2. The lowest few of each spin were then relaxed in PBE0-D3(BJ), which also gave the harmonic vibrations. That used x2c-TZVPPall on C and H, and the energies' basis on other atoms.", "energies": "Single points on those structures, each with a search for lower electronic states, in x2c-TZVPPall (quadruple zeta from K on) with added diffuse functions, and with no counterpoise correction. Open shells are unrestricted, and so is a singlet where that lowers it. Each species has the spin that is lowest in ωB97M-V, which is the main method. ωB97M(2) is a double hybrid.", "thermal_terms": "An ideal gas at 1 bar, of rigid rotors with PBE0-D3(BJ)'s unscaled harmonic vibrations. The entropy of modes under about 100 cm⁻¹ is damped by Grimme's formula. Only one conformer counts, so entropies and free energies of floppy molecules are rough. All the methods share these terms, and the spin–orbit shift.", "charges_and_bond_orders": "Intrinsic charges and spin populations come from the DFT code's own form of intrinsic atomic orbitals, and bond orders are Wiberg–Mayer indices in similar orbitals.", "spin_orbit_coupling": "Its shift is that of self-consistent two-component PBE0, in a triple-zeta basis with spin–orbit core potentials on heavy atoms. A light degenerate radical has its first-order lowering instead, and a free F, Cl or Br atom has its hydride's shift plus that lowering (an atom's from the DFT code's built-in PBE atom)."}, "check_against_measurements": "This reaction counts as unchecked, as the check had too few cases like it. On 30 measured exchange enthalpies (nearly all the mean, per ligand, of replacing all of a centre's halides, methyls or hydrides with HF or water), ωB97M-V is off by a mean of 5 kJ/mol (11%), and passes the marks that were set beforehand.", "check_of_the_search": "Of 139 random reactions that were searched again, with 2.5 times the effort and other random starts, 0 of 263 species and 2 of 32 saddles came out over 4 kJ/mol lower. The largest fall in a barrier was 41 kJ/mol (13%). The reaction enthalpies moved by a mean of 0.1 kJ/mol (0.04%). That leaves out 1 whose repeat hadn't ended.", "products_less_reactants": {"enthalpy_at_298_K_kJ_per_mol": {"ωB97M-V": 63.6, "PBE0-D3(BJ)": 55.1, "r²SCAN-D4": 58.5, "ωB97M(2)": 62.7}, "agreement": "The 4 values agree on its sign. They span 8 kJ/mol, or 13% of ωB97M-V's.", "its_parts_kJ_per_mol": {"ωB97M-V electronic energy": 63.3, "spin–orbit shift": -0.4, "PBE0-D3(BJ) zero-point energy": 6.4, "heating to 298 K": -5.7}, "PBE0-D3(BJ)_entropy_at_298_K_J_per_mol_K": 53, "ωB97M-V_Gibbs_energy_at_1_bar_kJ_per_mol": {"298 K": 48, "500 K": 35, "700 K": 22}, "D3(BJ)_dispersion's_part_of_PBE0's_value_kJ_per_mol": 15.0}, "barrier": {"path": "One step, in the reactant's spin, in which one molecule of the co-reactant binds to the centre, and passes a hydrogen to the leaving ligand's donor atom. No other mechanism was searched, and one may be faster. Any complex of the two reactants isn't calculated here. Where a Lewis acid meets a base such as NH3 or H2O, the barrier from their complex can be higher by 100 kJ/mol or more.", "search": "It's the lowest found in 40 tries with the learned potential OrbMol-v2, refined in PBE0-D3(BJ). It was followed downhill to both sides in PBE0-D3(BJ) too.", "check_against_measurements": "This kind of step is unchecked, as the check had no such case. A check on 9 measured activation energies (of β-hydride elimination from alkyls of B, Al and Ga, and of the decay of SiH4, Si2H6 and GeH4) missed its marks, as only 5 gave a saddle in PBE0. With ωB97M-V added for such saddles, 9 of the same cases give one, and ωB97M-V is off by a mean of 10 kJ/mol (6.3%), and most on Si2H6, whose saddle lies under its products. Its changes between like molecules are 83% off, and too few are clear for a verdict.", "notes": ["In enthalpy the saddle lies below the separate products, so parting those takes more than this barrier."], "from_the_separate_reactants_to_the_saddle_without_tunnelling": {"enthalpy_at_298_K_kJ_per_mol": {"ωB97M-V": 38.9, "PBE0-D3(BJ)": 33.9, "r²SCAN-D4": 33.2, "ωB97M(2)": 43.2}, "agreement": "The 4 values agree on its sign. They span 10 kJ/mol, or 26% of ωB97M-V's.", "its_parts_kJ_per_mol": {"ωB97M-V electronic energy": 44.5, "spin–orbit shift": 0.0, "PBE0-D3(BJ) zero-point energy": -1.2, "heating to 298 K": -4.4}, "PBE0-D3(BJ)_entropy_at_298_K_J_per_mol_K": -148, "ωB97M-V_Gibbs_energy_at_1_bar_kJ_per_mol": {"298 K": 83, "500 K": 115, "700 K": 147}, "D3(BJ)_dispersion's_part_of_PBE0's_value_kJ_per_mol": -7.1}, "saddle_in_PBE0-D3(BJ)": {"imaginary_wavenumber_cm⁻¹": 298, "breaking": [{"bond": "O–H", "length_Å": 1.326, "order": 0.31}, {"bond": "Sn–O", "length_Å": 2.805, "order": 0.09}], "forming": [{"bond": "O–H", "length_Å": 1.099, "order": 0.51}, {"bond": "Sn–O", "length_Å": 2.108, "order": 0.57}], "moving_hydrogen's_intrinsic_charge_e": 0.38, "centre's_intrinsic_charge_e": 1.08, "atoms_Å": "Sn 0.000 0.000 0.000; F 4.520 -2.481 2.712; C 3.969 -1.306 2.433; F 4.404 -0.922 1.223; F 4.416 -0.416 3.320; C 2.446 -1.349 2.433; O 1.874 -0.243 2.072; C 1.792 -2.466 2.822; C 0.364 -2.609 2.700; C -0.194 -3.924 3.300; F 0.374 -4.981 2.704; F -1.503 -4.015 3.151; F 0.090 -3.996 4.607; O -0.419 -1.850 2.166; H 2.362 -3.303 3.196; F -0.513 -0.054 -4.898; C 0.742 -0.255 -4.505; F 1.406 0.896 -4.616; F 1.300 -1.135 -5.335; C 0.768 -0.724 -3.039; O 0.192 0.060 -2.254; C 1.415 -1.921 -2.734; C 1.467 -2.415 -1.439; C 2.210 -3.737 -1.179; F 2.617 -4.324 -2.303; F 1.422 -4.586 -0.528; F 3.284 -3.499 -0.425; O 0.984 -1.917 -0.392; H 1.872 -2.487 -3.528; O 1.903 0.907 0.040; H 2.210 0.314 1.186; H 2.506 0.794 -0.697"}}, "rates": {"method": "Transition-state theory for this one path, with no tunnelling or recrossing, for a free precursor molecule in 100 Pa of the co-reactant. It's capped where the step or its reverse would outrun the collisions of hard spheres 5 Å across. Where the two bind by over about 90 kJ/mol, most of the precursor can be held as their complex, and reacts more slowly than this. It's the forward rate alone, in the high-pressure limit, so a small molecule at a reactor's pressure can be far slower, and a surface far faster. The rates aren't checked against measurements, and an error of 10 kJ/mol changes one 8-fold at 300 °C. The methods share their entropies, whose error can be tenfold too, and isn't in the spread.", "200 °C": {"log10_of_the_rate_per_s": {"ωB97M-V": -2.2, "PBE0-D3(BJ)": -1.7, "r²SCAN-D4": -1.6, "ωB97M(2)": -2.7}, "spread_across_methods_in_powers_of_ten": 1.1, "in_ωB97M-V": {"set_by": "the saddle", "ΔH_kJ_per_mol": 39, "log10_of_the_prefactor_of_exp(−ΔH/RT)_per_s": 2.0}}, "300 °C": {"log10_of_the_rate_per_s": {"ωB97M-V": -1.5, "PBE0-D3(BJ)": -1.0, "r²SCAN-D4": -1.0, "ωB97M(2)": -1.9}, "spread_across_methods_in_powers_of_ten": 0.9, "in_ωB97M-V": {"set_by": "the saddle", "ΔH_kJ_per_mol": 39, "log10_of_the_prefactor_of_exp(−ΔH/RT)_per_s": 2.1}}, "400 °C": {"log10_of_the_rate_per_s": {"ωB97M-V": -0.9, "PBE0-D3(BJ)": -0.6, "r²SCAN-D4": -0.5, "ωB97M(2)": -1.3}, "spread_across_methods_in_powers_of_ten": 0.8, "in_ωB97M-V": {"set_by": "the saddle", "ΔH_kJ_per_mol": 40, "log10_of_the_prefactor_of_exp(−ΔH/RT)_per_s": 2.2}}}, "species": [{"species": "Sn(hfac)2", "name": "bis(hexafluoroacetylacetonato)tin", "formula": "C10H2F12O4Sn", "spin": "singlet", "spins_tried": ["singlet", "triplet"], "starts_relaxed": {"by the learned potential": 38, "by DFT, until clearly higher": 6}, "in_PBE0-D3(BJ)": {"bonds_to_the_centre": [{"ligand": "hfac", "count": 2, "binds": "by 2 of its 2 possible donor atoms", "distances_Å": {"Sn–O": [2.161, 2.3]}, "sum_of_those_bonds'_orders": 0.78, "ligand's_intrinsic_charge_e": -0.52}], "angles_degrees": {"O–Sn–O": [77, 78, 87, 145]}, "centre's_charge_e": {"intrinsic": 1.05, "Bader": 1.5}, "dipole_moment_D": 1.01, "highest_filled_level_eV": -8.24, "orbital_gap_eV": 5.15, "zero_point_energy_kJ_per_mol": 351.6, "entropy_at_298_K_J_per_mol_K": 734, "strongest_harmonic_infrared_bands_[cm⁻¹,km/mol]": [[1197, 666], [1243, 952], [1280, 940], [1698, 443], [1718, 452]], "atoms_Å": "Sn 0.000 0.000 0.000; F 5.069 -1.262 1.728; C 4.317 -0.448 0.990; F 4.625 -0.650 -0.292; F 4.634 0.807 1.302; C 2.813 -0.678 1.204; O 2.104 0.083 0.487; C 2.405 -1.637 2.109; C 1.054 -1.824 2.424; C 0.688 -2.860 3.504; F 1.753 -3.517 3.965; F -0.165 -3.750 3.008; F 0.105 -2.247 4.534; O 0.075 -1.223 1.946; H 3.150 -2.223 2.620; F 1.736 0.802 -4.686; C 2.566 0.291 -3.776; F 3.290 1.283 -3.267; F 3.392 -0.549 -4.399; C 1.756 -0.395 -2.659; O 1.001 0.374 -2.037; C 1.913 -1.773 -2.471; C 1.169 -2.467 -1.538; C 1.311 -3.995 -1.461; F 2.196 -4.472 -2.334; F 0.137 -4.574 -1.701; F 1.709 -4.349 -0.238; O 0.345 -2.018 -0.693; H 2.598 -2.315 -3.101"}}, {"species": "H2O", "name": "water", "formula": "H2O", "smiles": "O", "spin": "singlet"}, {"species": "Sn(OH)(hfac)", "name": "(hexafluoroacetylacetonato)(hydroxo)tin", "formula": "C5H2F6O3Sn", "spin": "singlet", "spins_tried": ["singlet", "triplet"], "starts_relaxed": {"by the learned potential": 38, "by DFT, until clearly higher": 6}, "in_PBE0-D3(BJ)": {"bonds_to_the_centre": [{"ligand": "OH", "count": 1, "distances_Å": {"Sn–O": 1.983}, "bond_order": 0.82, "relaxed_force_constant_N_per_m": 289, "ligand's_intrinsic_charge_e": -0.51}, {"ligand": "hfac", "count": 1, "binds": "by 2 of its 2 possible donor atoms", "distances_Å": {"Sn–O": [2.186, 2.186]}, "sum_of_those_bonds'_orders": 0.83, "ligand's_intrinsic_charge_e": -0.5}], "angles_degrees": {"O–Sn–O": [81, 87, 88]}, "centre's_charge_e": {"intrinsic": 1.01, "Bader": 1.41}, "dipole_moment_D": 2.17, "highest_filled_level_eV": -7.71, "orbital_gap_eV": 4.72, "zero_point_energy_kJ_per_mol": 209.7, "entropy_at_298_K_J_per_mol_K": 529, "strongest_harmonic_infrared_bands_[cm⁻¹,km/mol]": [[1203, 486], [1243, 500], [1280, 479], [1507, 230], [1702, 494]], "atoms_Å": "Sn 0.000 0.000 0.000; O -1.260 0.428 1.471; H -1.974 -0.193 1.616; F 2.452 1.079 3.887; C 2.853 1.862 2.891; F 4.033 1.416 2.458; F 3.030 3.091 3.375; C 1.831 1.821 1.741; O 1.616 0.661 1.316; C 1.295 3.020 1.285; C 0.441 3.077 0.190; C -0.016 4.457 -0.315; F 0.409 5.452 0.462; F 0.457 4.663 -1.544; F -1.343 4.509 -0.365; O -0.008 2.129 -0.497; H 1.584 3.937 1.769"}}, {"species": "Hhfac", "name": "hexafluoroacetylacetone (enol)", "formula": "C5H2F6O2", "smiles": "O=C(/C=C(\\O)C(F)(F)F)C(F)(F)F", "spin": "singlet"}], "run_times": ["search over shapes, conformers and spins, with the learned potential OrbMol-v2, 4 runs (3 to 29 atoms): 13 to 372 s each on 4 vCPUs (AMD EPYC, Intel Xeon).", "PBE0-D3(BJ) relaxations and vibrations, in the DFT code (29 atoms): 1,660 s on 16 vCPUs (AMD EPYC).", "single points in four functionals, with PBE0's charges and bond orders, in the DFT code, 2 runs (29 to 32 atoms): 315 to 324 s each on 16 vCPUs (AMD EPYC).", "PBE0-D3(BJ) relaxations and vibrations, in the DFT code (3 atoms): 7 s on 4 vCPUs (AMD EPYC).", "single points in four functionals, with PBE0's charges and bond orders, in the DFT code (3 atoms): 13 s on 4 vCPUs (AMD EPYC).", "PBE0-D3(BJ) relaxations and vibrations, in the DFT code, 2 runs (15 to 17 atoms): 81 to 1,240 s each on 8 vCPUs (AMD EPYC).", "single points in four functionals, with PBE0's charges and bond orders, in the DFT code, 2 runs (15 to 17 atoms): 58 to 230 s each on 8 vCPUs (AMD EPYC).", "PBE0 single points without and with spin–orbit coupling, in the DFT code, 2 runs (29 to 32 atoms): 32 to 47 s each on 16 vCPUs (AMD EPYC).", "PBE0 single points without and with spin–orbit coupling, in the DFT code (3 atoms): 3 s on 4 vCPUs (AMD EPYC).", "PBE0 single points without and with spin–orbit coupling, in the DFT code, 2 runs (15 to 17 atoms): 8 to 37 s each on 8 vCPUs (AMD EPYC).", "search for the saddle point, with the learned potential OrbMol-v2 (32 atoms): 1,828 s on 4 vCPUs (AMD EPYC).", "PBE0-D3(BJ) saddle search and vibrations, in the DFT code (32 atoms): 952 s on 16 vCPUs (AMD EPYC)."]}